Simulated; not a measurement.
{"formula": "TaRu", "space_group": "P4/mmm", "property": "core-level shift in X-ray photoemission", "of": {"line": "Ta 4f", "reference": "tantalum, in space group 229"}, "method": {"name": "r²SCAN without spin–orbit coupling, with a core electron lifted to the Fermi level on one atom in a supercell of 32 atoms, and the valence electrons relaxed (ΔSCF). Our own script subtracts the reference crystal's result", "program": "VASP 6.6.1", "known_error": "In our tests on 43 lines of metals it missed the measured shifts by 0.3 eV on average, and Pd's and Pt's in intermetallics were about 0.6 too high."}, "notes": ["A positive shift is a higher binding energy than the reference's. The initial-state part is from the level's depth in the ground state, and the screening part is positive where the hole is screened less well than in the reference. Satellites, vibrations and surfaces are left out.", "The level's depth is from the crystal's own cell, and the screening part from two runs of the supercell with the same settings, with the hole and without. There the hole's atom is a species of its own, and the others may have softer PAW files.", "The reference was calculated at its measured structure.", "The remaining notes are on the crystal's structure and ground state.", "A real form can lie above another if it is made at high pressure or temperature. DFT can also misrank two forms, as r²SCAN puts rutile above anatase, and hcp Co above bcc."], "caution": "The crystal's structure or ground state is in some doubt; see the notes after the results.", "values": {"binding_energy_from_the_fermi_level_eV": 23.11, "binding_energy_shift_eV": 1.51, "initial_state_part_eV": 1.53, "screening_part_eV": -0.02, "counted_from": "the Fermi level", "reference_counted_from": "the Fermi level"}, "structure": {"cell": {"a": 3.044, "c": 3.393}, "sites": [["Ta", "1a", 0, 0, 0], ["Ru", "1d", 0.5, 0.5, 0.5]], "relaxed_in": "r²SCAN", "starting_structure": "a measured one from the Crystallography Open Database"}, "ground_state": {"method": "r²SCAN", "program": "our DFT code", "energy_above_hull_meV_per_atom": 76, "magnetic_order": "none"}, "notes_on_the_results": {"notes": ["The remaining notes are on the crystal's structure and ground state.", "The crystal lies 76 meV per atom above another structure of this formula, one from our own calculations in space group P2/m."]}, "run_times": {"this_property": ["VASP, r²SCAN ground state with its core levels, 2 runs: 19 s (1 atom, 23×23×23 k-mesh) and 91 s (2 atoms, 6,656 k-points) on 16 vCPUs (AMD EPYC).", "VASP, r²SCAN ΔSCF core-level binding energy from a ground state and a core-hole run, 2 runs: 5.0 min (27 atoms, 4×4×4 k-mesh) and 5.6 min (32 atoms, 75 k-points) on 16 vCPUs.", "Together these used 3.3 vCPU-hours.", "Its runs, timed or not, include those on its reference."]}}